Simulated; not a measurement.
{"formula": "KPtPaTe3", "space_group": "Cmcm", "property": "Bader charges", "method": {"name": "r²SCAN+rVV10, with Bader's analysis of the density", "program": "our DFT code", "known_error": "In our tests on over 100 crystals, our DFT code's and VASP's mean charges of an element differed by 0.01 e in the median, and by about 0.3 e at most, in perchlorates, where our DFT code's match a calculation with all the electrons."}, "notes": ["Sites are numbered by element in the order of the structure's list, and are given only where an element's atoms differ by 0.05 e or more.", "A Bader charge is not an oxidation state: in a salt it's usually smaller, and in an alloy it also counts how the atoms share the space.", "Our own script averages the atoms' charges, and gives any maximum of the density on a bond between two like atoms of a non-metal or metalloid to those atoms.", "The values leave out spin–orbit coupling.", "The remaining notes are on the crystal's structure and ground state.", "Few compounds of Pa have been made, so a missing competing phase is likelier than usual.", "The ground state's two gaps alone don't show whether spin–orbit coupling has inverted the bands.", "Without spin–orbit coupling, a narrow gap in r²SCAN+rVV10 of a compound of Sb, Te, Hg or Tl can be too wide as well as too narrow.", "With spin–orbit coupling a gap in r²SCAN+rVV10 is usually too narrow, unless the bands are inverted, so it needn't be nearer the real one than the gap without."], "values": {"mean_charges_e": {"K": 0.8, "Pt": -0.75, "Pa": 1.86, "Te": -0.64}, "charges_of_unlike_sites_e": {"Te1": -0.47, "Te2": -0.72}, "mean_basin_volumes_Å3": {"K": 21.2, "Pt": 25.1, "Pa": 21.2, "Te": 38.2}}, "structure": {"cell": {"a": 4.232, "b": 15.841, "c": 10.871}, "sites": [["K", "4c", 0, 0.2469, 0.25], ["Pt", "4c", 0, 0.5254, 0.25], ["Pa", "4a", 0, 0, 0], ["Te", "4c", 0, 0.9219, 0.25], ["Te", "8f", 0, 0.3671, 0.5593]], "relaxed_in": "r²SCAN+rVV10", "starting_structure": "a calculated one from the Alexandria database"}, "ground_state": {"method": "r²SCAN+rVV10", "program": "our DFT code", "energy_above_hull_meV_per_atom": 35, "magnetic_order": "none"}, "run_times": {"this_property": ["Our DFT code, r²SCAN+rVV10 single point with Bader charges (12 atoms, 120 k-points): 88 s on 4 vCPUs (Intel Xeon)."]}}